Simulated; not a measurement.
{"formula": "ScMg3Au2", "space_group": "Pmc2_1", "property": "plasma frequency and Fermi velocity", "method": {"name": "r²SCAN", "program": "The DFT code and BoltzTraP2 26.3.1", "known_error": "In our tests on 28 metals, its plasma frequencies missed the measured ones by 13% in the median and were mostly too high, most of all in the magnets Fe and FeSn, at 1.7 and 2.6 times the measured."}, "notes": ["BoltzTraP2 interpolated the bands from 400 irreducible k-points. The sums over the Fermi surface are at 300 K, without spin–orbit coupling. The plasma frequency is Drude's, unscreened. All electrons are taken to have one mean free path λ, which isn't calculated. Correlations that make electrons heavier are left out."], "values": {"plasma_frequency_eV": 3.74, "rms_fermi_velocity_1e5_m_per_s": 4.5, "resistivity_times_mean_free_path_1e-16_ohm_m2": 16.9, "lowest_plasma_frequency_eV": 2.94, "highest_plasma_frequency_eV": 4.46, "resistivity_times_mean_free_path_along_best_axis_1e-16_ohm_m2": 12.2, "resistivity_times_mean_free_path_along_worst_axis_1e-16_ohm_m2": 26.6}, "structure": {"cell": {"a": 4.343, "b": 8.328, "c": 6.561}, "sites": [["Sc", "2a", 0, 0.0701, 0], ["Mg", "2a", 0, 0.3117, 0.3805], ["Mg", "2b", 0.5, 0.1985, 0.6796], ["Mg", "2b", 0.5, 0.4238, 0.0682], ["Au", "2a", 0, 0.3715, 0.7896], ["Au", "2b", 0.5, 0.1171, 0.277]], "relaxed_in": "r²SCAN", "starting_structure": "a calculated one from the Alexandria database"}, "ground_state": {"method": "r²SCAN", "program": "dft", "energy_above_hull_meV_per_atom": 8, "magnetic_order": "none"}, "notes_on_the_results": {"notes": ["The plasma frequency is 4.46 eV along a, 3.67 along c and 2.94 along b, with a root mean square of 3.74. On their own k-mesh, these sums have 0.52 states per eV and atom at the Fermi level.", "The resistivity times λ is 12.2 × 10⁻¹⁶ Ω m² along a, 17.2 along c and 26.6 along b, with a harmonic mean of 16.9."]}, "run_times": {"this_property": ["r²SCAN single point with band energies, 5 runs (12 atoms, 200 k-points): from 17 s (bands at 69 k-points) to 39 s (bands at 320 k-points) on 16 vCPUs (AMD EPYC), summing to 2.1 min.", "BoltzTraP2, band interpolation and Boltzmann transport, 3 runs (12 atoms, 8 bands): from 4 s (69 irreducible k-points) to 5 s (400 irreducible k-points) on 4 vCPUs (AMD EPYC), summing to 13 s.", "Together these used 35 vCPU-minutes."]}}